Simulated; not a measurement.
{"formula": "Y2Ni4ZnSi3", "space_group": "P-4m2", "property": "Bader charges", "method": {"name": "r²SCAN, with Bader's analysis of the density", "program": "our DFT code", "known_error": "In our tests on over 100 crystals, our DFT code's and VASP's mean charges of an element differed by 0.01 e in the median, and by about 0.3 e at most, in perchlorates, where our DFT code's match a calculation with all the electrons."}, "notes": ["Sites are numbered by element in the order of the structure's list, and are given only where an element's atoms differ by 0.05 e or more.", "A Bader charge is not an oxidation state: in a salt it's usually smaller, and in an alloy it also counts how the atoms share the space.", "Our own script averages the atoms' charges, and gives any maximum of the density on a bond between two like atoms of a non-metal or metalloid to those atoms.", "Electrons between the atoms, as in an electride, count as an atom's unless the density has a maximum there."], "structure": {"cell": {"a": 3.971, "c": 9.471}, "sites": [["Y", "2g", 0, 0.5, 0.2484], ["Ni", "1a", 0, 0, 0], ["Ni", "1b", 0.5, 0.5, 0], ["Ni", "2g", 0, 0.5, 0.6338], ["Zn", "1c", 0.5, 0.5, 0.5], ["Si", "1d", 0, 0, 0.5], ["Si", "2g", 0, 0.5, 0.8731]], "relaxed_in": "r²SCAN", "starting_structure": "a calculated one from the Alexandria database"}, "values": {"mean_charges_e": {"Y": 1.76, "Ni": -0.75, "Zn": 0.01, "Si": -0.18}, "charges_of_unlike_sites_e": {"Ni1": -0.6, "Ni2": -0.61, "Ni3": -0.89, "Si1": -0.24, "Si2": -0.15}, "mean_basin_volumes_Å3": {"Y": 14.4, "Ni": 15.0, "Zn": 13.5, "Si": 15.8}}, "ground_state": {"method": "r²SCAN", "program": "our DFT code", "energy_above_hull_meV_per_atom": 0, "magnetic_order": "none"}, "run_times": {"this_property": ["Our DFT code, r²SCAN single point with Bader charges (10 atoms, 588 k-points): 57 s on 4 vCPUs (AMD EPYC)."]}}